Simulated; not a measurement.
{"formula": "HgCdO2", "space_group": "C2/m", "property": "point defect", "of": {"defect": "Hg vacancy"}, "method": {"name": "HSE06 supercell at one k-point, with the atoms relaxed from where r²SCAN left them after a search in PBEsol, and corrected for its size, with r²SCAN's changes of energy in a larger supercell of 128 atoms", "program": "VASP 6.6.1, with our DFT code for the band gap and the permittivities, and pydefect 0.10.1 for the correction", "known_error": "This sort of defect wasn't checked systematically, but donors' levels deeper than 0.1 eV were 0.3 eV from measured ones on average, and anion vacancies' 0.5 eV; those tests had no larger supercell and no relaxation in the hybrid."}, "notes": ["Charges from +2 to −2 were calculated, in a supercell of 64 atoms whose images lie 10.5 Å apart. There, at one mean-value k-point, away from Γ, VASP relaxed 24 defect structures with PBEsol, and then, with r²SCAN, the best at each charge that the defect held. A relaxation stops, often at its first step in the second functional, once it is predicted to gain under 4 meV more in the first or 8 meV in the second, and that gain is counted. One that runs out of steps may have up to 50 meV left. The size correction (after Kumagai and Oba) uses a static permittivity of 7.7 to 10.9 by axis.", "The remaining notes are on the crystal's structure and ground state.", "The gap of an oxide of Zn, Cd, In or tetravalent Sn in r²SCAN is often half the real one."], "caution": "Some of these results are doubtful; see the notes after them.", "structure": {"cell": {"a": 6.036, "b": 3.473, "c": 6.241, "beta": 99.71}, "sites": [["Hg", "2a", 0, 0, 0], ["Cd", "2d", 0, 0.5, 0.5], ["O", "4i", 0.1336, 0, 0.3123]], "relaxed_in": "r²SCAN", "starting_structure": "a calculated one from the Materials Project"}, "values": {"stable_charges": null, "transition_levels": null}, "ground_state": {"method": "r²SCAN", "program": "our DFT code", "energy_above_hull_meV_per_atom": 0, "magnetic_order": "none"}, "notes_on_the_results": {"notes": ["The perfect crystal gains by a distortion that a defect or a carrier set off in another calculation, so it is probably unstable at 0 K, and these numbers are for the undistorted form.", "VASP then relaxed the perfect cell and five of the defect's structures in HSE06, on the same lattice. The perfect cell's atoms moved by up to 0.01 Å, which gained 0.06 eV, and the defect's structures were given the same moves beforehand. The valence-band top is the perfect cell's highest level, moved by r²SCAN's step from its k-point to the true top. The gap of 1.98 eV is HSE06's by our DFT code on r²SCAN's structure, plus the 0.05 eV by which relaxing widened it at the cell's k-point. These values leave out spin–orbit coupling, which widens the ground state's gap by 0.04 eV.", "With r²SCAN, VASP also relaxed the states that are stable or nearly so in a larger supercell, of 128 atoms whose images lie 13.9 Å apart, and corrected them likewise. That changed their energies by −0.05 eV at +2, −0.06 eV at +1, −0.05 eV at 0, −0.12 eV at −1 and +0.03 eV at −2. HSE06 wasn't run in that cell, and its energies at those charges are given the same changes.", "Its levels in HSE06 aren't settled, since not every run finished soundly.", "Counting from the valence-band top, the study from r²SCAN's energies, in HSE06's gap of 1.93 eV on r²SCAN's structure, has (+2/+1) at 0.51 eV; (+1/0) at 1.64 eV; (0/−2) at 1.70 eV.", "These further numbers aren't settled. By HSE06's own states, at +2, +1, 0 and −2, (+2/+1) lies 0.50 eV above the valence-band top, (+1/0) lies 0.16 eV below the conduction-band bottom and (0/−2) lies 0.07 eV below the conduction-band bottom."]}, "run_times": {"this_property": ["Our DFT code, r²SCAN single point (4 atoms, 147 k-points): 7 s on 4 vCPUs (AMD EPYC).", "Our DFT code, HSE06 single point (4 atoms, 256 k-points): 23 s on 16 vCPUs (AMD EPYC).", "Our DFT code, r²SCAN single point with band energies (4 atoms, 288 k-points, bands at 4 k-points): 6 s on 4 vCPUs (AMD EPYC).", "Our DFT code, r²SCAN DFPT Γ-point phonons, permittivity and Born charges with their ground state (4 atoms, 324 k-points, further k-points of its own for the field's response): 33 s on 16 vCPUs (Intel Xeon).", "pydefect, finite-size charge corrections, 28 runs: 2 to 4 s each on 4 vCPUs, summing to 70 s.", "Its runs, timed or not, include those on the perfect crystal, and the semilocal search for the defect's structures."]}}